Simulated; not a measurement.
{"formula": "Ni3Se4O10Cl2", "space_group": "C2/m", "property": "surface energy and band edges", "of": {"face": "(0 1 0)", "terminations": ["3 O, with Ni at 0.23 Å beneath it as cut", "NiCl2, with 3 O at 1.53 Å beneath it as cut"]}, "method": {"name": "r²SCAN+U (U = 2.4 eV on Ni) on a slab, with HSE06 for the band edges that are marked so", "program": "dft", "known_error": "Magnets with a gap are untested, and on ten faces of other crystals ionisation energies were on average 0.8 eV too low in r²SCAN and 0.4 eV off in HSE06, and up to 1.7 and 1.1 too low. No slab in those tests had a U."}, "notes": ["The slab was started in the crystal's magnetic order, and no other was tried at the face.", "The band edges are the crystal's own, and leave out the face's states in the gap, which either side may hold.", "The moments are sizes, for each element's outermost atoms, however deep those lie. Each is within a sphere whose radius is about 0.4 of its atom's shortest bond, so a change in that bond at the face changes the value by that alone.", "The cut breaks 5.0 Ni–Cl (2.46 Å) and 5.0 Ni–O (2.09 Å) bonds per nm², for the two new faces together.", "The slab's two sides differ, so its energy and stress are their means, and any pair of numbers is in the order of the terminations.", "With a U, the d or f electrons at a face may have several states, and no other was sought.", "The slab is bare and stoichiometric. A learned potential (PET-OMat) chose its cut and starting positions, from which r²SCAN+U relaxed it, with its middle held. A reconstruction may have been missed.", "The remaining notes are on the crystal's structure and ground state.", "In our tests on oxides of divalent Mn or Ni, the gap in r²SCAN with a U was mostly too narrow, by up to 1.8 eV.", "r²SCAN+U can choose the wrong magnetic order, or give one to a crystal that really has none."], "structure": {"cell": {"a": 7.263, "b": 13.847, "c": 5.771, "beta": 106.79}, "sites": [["Ni", "2a", 0, 0, 0], ["Ni", "4h", 0, 0.1272, 0.5], ["Se", "8j", 0.1517, 0.338, 0.7769], ["Cl", "4i", 0.2031, 0, 0.7438], ["O", "4h", 0, 0.3879, 0.5], ["O", "8j", 0.1405, 0.1095, 0.2345], ["O", "8j", 0.1854, 0.2236, 0.7109]], "relaxed_in": "r²SCAN+U (U = 2.4 eV on Ni)", "starting_structure": "a calculated one from the Materials Project", "slab": {"atoms": 57, "thickness_A": 20.8, "surface_cell": {"a": 5.77, "b": 7.26, "gamma": 106.8}}}, "values": {"mean_surface_energy_J_per_m2": 0.41, "ionisation_energy_eV": [6.8, 7.31], "electron_affinity_eV": [3.31, 3.83], "ionisation_energy_hse06_eV": [7.4, 7.88], "electron_affinity_hse06_eV": [2.86, 3.35], "empty_surface_states_below_conduction_bottom_eV": 0.37, "mean_tensile_surface_stress_averaged_over_directions_N_per_m": -0.3, "outer_atoms_move_out_from_slab_middle_A": [{"O": 0.06}, {"Ni": -0.28, "Cl": 0.06}], "moment_within_spheres_of_topmost_atoms_μB": [{"Ni": 1.64}, {"Ni": 1.63}], "their_moment_within_spheres_in_the_crystal_μB": [{"Ni": 1.69}, {"Ni": 1.7}]}, "ground_state": {"method": "r²SCAN+U", "program": "dft", "energy_above_hull_meV_per_atom": 0, "magnetic_order": "ferrimagnetic"}, "notes_on_the_results": {"notes": ["Another cut of this face gives 0.38 J/m²."]}, "run_times": {"this_property": ["The learned potential PET-OMat, first guess at the structure, which DFT may not use (19 atoms): 9 s on 4 vCPUs (Intel Xeon).", "The learned potential PET-OMat, screening and relaxations of candidate slabs, 3 runs (at most 96 atoms): from 2.2 min (1 face) to 7.9 min (14 faces) on 16 vCPUs (AMD EPYC), summing to 14 min.", "r²SCAN+U relaxation in a fixed cell, 8 runs (spin-polarised, cell with vacuum): from 55 s (38 atoms, 9 k-points, 5 steps) to 2.8 min (114 atoms, 6 k-points, 5 steps) on 16 vCPUs (AMD EPYC), summing to 13 min.", "r²SCAN+U single point, 16 runs (spin-polarised): from 12 s (19 atoms, 54 k-points) to 1.8 min (95 atoms, 9 k-points, cell with vacuum) on 16 vCPUs (AMD EPYC), summing to 13 min.", "r²SCAN+U single point (19 atoms, 48 k-points, spin-polarised): 32 s on 4 vCPUs (AMD EPYC).", "r²SCAN+U single point with band energies, 4 runs (spin-polarised, cell with vacuum): from 2.0 min (95 atoms, 9 k-points, bands at 17 k-points) to 4.5 min (114 atoms, 6 k-points, bands at 17 k-points) on 16 vCPUs (AMD EPYC), summing to 12 min.", "r²SCAN+U single point with band energies, 2 runs (19 atoms, 24 k-points, bands at 1 k-point, spin-polarised): 17 to 19 s each on 4 vCPUs (AMD EPYC).", "HSE06 single point with band energies (19 atoms, 24 k-points, bands at 7 k-points, spin-polarised): 65 s on 16 vCPUs (AMD EPYC).", "HSE06 single point, 4 runs (spin-polarised, cell with vacuum): from 2.6 min (38 atoms, 6 k-points) to 8.3 min (76 atoms, 4 k-points) on 16 vCPUs (AMD EPYC), summing to 17 min.", "Together these used 19 vCPU-hours.", "These runs were for 4 cuts of its faces together."]}}